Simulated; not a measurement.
{"formula": "Sr2CuAg3", "space_group": "Fmmm", "property": "electric field gradients and quadrupole couplings", "method": {"name": "r²SCAN", "program": "dft", "known_error": "In our tests on 74 crystals, 83 quadrupole couplings of various elements lay typically 10% from the measured ones, and within 25% four times in five, though small ones can be far off."}, "notes": ["The gradients are for atoms at rest. Vzz is the tensor's principal value of largest size. A coupling is the size of eQVzz/h, for the isotope's tabulated quadrupole moment Q (Stone, IAEA, INDC(NDS)-0833, 2021). A site's number counts its element's sites in the structure's order."], "caution": "Some of these results are doubtful; see the notes after them.", "values": {"sites": {"Sr1": {"Vzz_1e21_V_per_m2": -1.48, "asymmetry": 0.1, "isotope": "87Sr", "quadrupole_coupling_size_MHz": 10.9, "highest_NQR_line_MHz": 1.81}, "Sr2": {"Vzz_1e21_V_per_m2": -1.11, "asymmetry": 0.01, "isotope": "87Sr", "quadrupole_coupling_size_MHz": 8.17, "highest_NQR_line_MHz": 1.36}, "Cu": {"Vzz_1e21_V_per_m2": 3.83, "asymmetry": 0.01, "Vzz_axis": "along a", "isotope": "63Cu", "quadrupole_coupling_size_MHz": 20.4, "highest_NQR_line_MHz": 10.2}, "Ag1": {"Vzz_1e21_V_per_m2": 8.28, "asymmetry": 0.1}, "Ag2": {"Vzz_1e21_V_per_m2": 8.39, "asymmetry": 0.11}}}, "structure": {"cell": {"a": 8.251, "b": 9.272, "c": 16.038}, "sites": [["Sr", "8f", 0.25, 0.25, 0.25], ["Sr", "8g", 0.2492, 0, 0], ["Cu", "8i", 0, 0, 0.3336], ["Ag", "8i", 0, 0, 0.1721], ["Ag", "16m", 0, 0.2419, 0.4139]], "relaxed_in": "r²SCAN", "starting_structure": "a calculated one from the Alexandria database"}, "ground_state": {"method": "r²SCAN", "program": "dft", "energy_above_hull_meV_per_atom": 39, "magnetic_order": "none"}, "notes_on_the_results": {"notes": ["By Löwdin's projections, Cu's d orbitals hold 9.83 electrons, and dxy + dx²−y² − (dxz + dyz)/2 − dz² is −0.02, with z along the axis of Vzz. These counts move charge from anions to cations, so they compare only between sites with like neighbours, and to about 0.03 electron. A positive imbalance makes Vzz more positive, but uneven p orbitals, which aren't counted, often outweigh it.", "At Sr1, Sr2, Ag1 and Ag2, a coarser mesh of k-points may change the gradient by up to a quarter, or by 0.04 × 10²¹ V/m² where it is small."]}, "run_times": {"this_property": ["r²SCAN single point with electric field gradients, 2 runs (12 atoms): 10 s (288 k-points) and 22 s (600 k-points) on 16 vCPUs (AMD EPYC).", "r²SCAN single point (12 atoms, 288 k-points): 15 s on 16 vCPUs (AMD EPYC).", "Together these used 13 vCPU-minutes."]}}